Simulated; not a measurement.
{"formula": "Sr2GaAl", "space_group": "P2_1/m", "property": "electric field gradients and quadrupole couplings", "method": {"name": "r²SCAN", "program": "dft", "known_error": "In our tests on 74 crystals, 83 quadrupole couplings of various elements lay typically 10% from the measured ones, and within 25% four times in five, though small ones can be far off."}, "notes": ["The gradients are for atoms at rest. Vzz is the tensor's principal value of largest size. A coupling is the size of eQVzz/h, for the isotope's tabulated quadrupole moment Q (Stone, IAEA, INDC(NDS)-0833, 2021). A site's number counts its element's sites in the structure's order."], "caution": "Some of these results are doubtful; see the notes after them.", "values": {"sites": {"Sr1": {"Vzz_1e21_V_per_m2": 0.42, "asymmetry": 0.83, "isotope": "87Sr", "quadrupole_coupling_size_MHz": 3.09, "highest_NQR_line_MHz": 0.485}, "Sr2": {"Vzz_1e21_V_per_m2": 0.29, "asymmetry": 0.76, "isotope": "87Sr", "quadrupole_coupling_size_MHz": 2.1, "highest_NQR_line_MHz": 0.334}, "Ga": {"Vzz_1e21_V_per_m2": -4.87, "asymmetry": 0.07, "isotope": "69Ga", "quadrupole_coupling_size_MHz": 20.1, "highest_NQR_line_MHz": 10.1}, "Al": {"Vzz_1e21_V_per_m2": -1.21, "asymmetry": 0.05, "Vzz_axis": "along b", "isotope": "27Al", "quadrupole_coupling_size_MHz": 4.3, "highest_NQR_line_MHz": 1.29}}}, "structure": {"cell": {"a": 6.452, "b": 4.462, "c": 9.446, "beta": 106.98}, "sites": [["Sr", "2e", 0.2088, 0.25, 0.4261], ["Sr", "2e", 0.7173, 0.25, 0.9318], ["Ga", "2e", 0.1666, 0.25, 0.7787], ["Al", "2e", 0.6651, 0.25, 0.2773]], "relaxed_in": "r²SCAN", "starting_structure": "a calculated one from the Alexandria database"}, "ground_state": {"method": "r²SCAN", "program": "dft", "energy_above_hull_meV_per_atom": 34, "magnetic_order": "none"}, "notes_on_the_results": {"notes": ["By Löwdin's projections, Al's p orbital along the axis of Vzz holds 0.73 electrons, and the two across it 0.82 each on average. These counts move charge from anions to cations, so they compare only between sites with like neighbours, and to about 0.03 electron. In our tests an imbalance of under 0.2 electron followed the gradient poorly.", "At Sr1, Sr2 and Ga, a coarser mesh of k-points may change the gradient by up to a quarter, or by 0.04 × 10²¹ V/m² where it is small.", "Where the asymmetry is near 1, Vzz's sign and axis say little."]}, "run_times": {"this_property": ["r²SCAN single point with electric field gradients, 2 runs (8 atoms): 16 s (700 k-points) and 24 s (1,540 k-points) on 16 vCPUs (AMD EPYC).", "r²SCAN single point (8 atoms, 360 k-points): 12 s on 16 vCPUs (AMD EPYC).", "Together these used 14 vCPU-minutes."]}}